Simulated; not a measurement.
{"series": "A molecule breaks one of a surface atom's bonds (the proton's relay: none; the surface: Ge(110), with one H on each top Ge atom; the site: 1; the bond: to *GeH (a chain bond); the atom's end groups: F; the atom's bonds to the solid: 3)", "what_changes": "the etchant", "about": "These values are gathered from the members' own records, and the series may have further members that aren't given here. A pair of members is compared in the methods that have both. The methods disagree on it if two put it in opposite orders, each by more than any stated margin, and it's otherwise too close to tell if one is within that margin. Signs are counted likewise. A percentage is null where the mean size is within the margin. Agreement between methods doesn't show that they're right.", "quantities": [{"quantity": "the barrier from the lowest earlier minimum on the surface to the saddle, in eV", "methods_and_checks": ["Plane-wave PAW DFT on slabs in VASP 6.6.1, with no zero-point terms. A learned potential proposed the structures, r²SCAN+rVV10 converged them, and any other method is a single point on those. Where 17 saddles from the same search were set against experiments, mostly for small molecules on silicon and metals, r²SCAN+rVV10's energy from the gas was off by 0.38 eV on average (70% of their mean size), and too low in 16. Against seven measured activation energies of eliminations from silanes, halodisilanes and germanes in the gas, r²SCAN+rVV10 with zero-point terms was off by 0.18 eV on average (8%), and missed our mark on the changes between like reactions (0.28 eV off, or about 100% of their mean size). On those molecules ωB97M-V (7%) and CCSD(T) (5%) met our marks. The highest step of one atom's removal didn't predict the measured activation energies of eight whole etches of Si and SiO₂, and missed our mark. Three of those, all by halogens or their atoms, had a stage for which no path to a stable product was found, and the other five were off by 0.8 eV on average (about 80%). These checks, and any counts of repeated searches, are from calculations in our DFT code, another code. The quickest 26 of 28 steps that were searched afresh in both codes had the same sort of outcome, though in one a search found only a part of the path. Their r²SCAN+rVV10 barriers and other energies differed by a mean 0.018 eV (under 2%), and by at most 0.05 eV but for two reaction energies (0.13 and 0.28 eV), whose searches probably found different products. The other 2 weren't compared. RPBE has no dispersion term, so can put a state that dispersion binds, as it does a large adsorbed molecule, far too high. The methods' agreement is therefore also counted without it. A value “on a cluster” is a hybrid's on the slab, corrected to the named method on a cluster that is cut from it, and so isn't independent of that hybrid's."], "members": [{"member": "F₂", "note": "A path with no barrier was found. A search for the etchant's first reaction there has a record of its own. Its path was found by leading the etchant in along one line, and a free one may react elsewhere first. Its molecule's second half binds only later, and may well land elsewhere."}, {"member": "HCl", "r²SCAN+rVV10": 1.91, "HSE06-D3(BJ)": 2.09, "rev-vdW-DF2": 1.79, "RPBE": 2.12, "ωB97M-V on a cluster": 2.32}, {"member": "HF", "r²SCAN+rVV10": 1.99, "HSE06-D3(BJ)": 2.22, "rev-vdW-DF2": 1.93, "RPBE": 2.19, "ωB97M-V on a cluster": 2.27}, {"member": "H₂O", "r²SCAN+rVV10": 1.9, "HSE06-D3(BJ)": 2.07, "rev-vdW-DF2": 1.88, "RPBE": 2.28, "ωB97M-V on a cluster": 2.12}], "agreement": {"margin": 0.03, "all methods but RPBE and ωB97M-V on a cluster": {"on_each_member's_sign": {"agree": 3, "disagree": 0}, "on_each_pair's_order": {"agree": 2, "disagree": 0, "too_close_to_tell": 1}}, "all methods": {"on_each_member's_sign": {"agree": 3, "disagree": 0}, "on_each_pair's_order": {"agree": 0, "disagree": 3}}, "HSE06-D3(BJ) against r²SCAN+rVV10": {"on_each_member's_sign": {"agree": 3, "disagree": 0}, "on_each_pair's_order": {"agree": 2, "disagree": 0, "too_close_to_tell": 1}, "mean_difference": 0.193, "mean_absolute_difference_as_percent_of_the_mean_size": 10.0, "mean_absolute_difference_in_changes_between_members_as_percent_of_their_mean_size": 66.7}, "rev-vdW-DF2 against r²SCAN+rVV10": {"on_each_member's_sign": {"agree": 3, "disagree": 0}, "on_each_pair's_order": {"agree": 2, "disagree": 0, "too_close_to_tell": 1}, "mean_difference": -0.0667, "mean_absolute_difference_as_percent_of_the_mean_size": 3.4, "mean_absolute_difference_in_changes_between_members_as_percent_of_their_mean_size": 111.1}, "RPBE against r²SCAN+rVV10": {"on_each_member's_sign": {"agree": 3, "disagree": 0}, "on_each_pair's_order": {"agree": 1, "disagree": 1, "too_close_to_tell": 1}, "mean_difference": 0.263, "mean_absolute_difference_as_percent_of_the_mean_size": 13.6, "mean_absolute_difference_in_changes_between_members_as_percent_of_their_mean_size": 200.0}, "ωB97M-V on a cluster against r²SCAN+rVV10": {"on_each_member's_sign": {"agree": 3, "disagree": 0}, "on_each_pair's_order": {"agree": 1, "disagree": 1, "too_close_to_tell": 1}, "mean_difference": 0.303, "mean_absolute_difference_as_percent_of_the_mean_size": 15.7, "mean_absolute_difference_in_changes_between_members_as_percent_of_their_mean_size": 211.1}}}, {"quantity": "the largest rise on the whole way from the reactants to the products, any desorption included, in eV", "methods_and_checks": ["Plane-wave PAW DFT on slabs in VASP 6.6.1, with no zero-point terms. A learned potential proposed the structures, r²SCAN+rVV10 converged them, and any other method is a single point on those. Where 17 saddles from the same search were set against experiments, mostly for small molecules on silicon and metals, r²SCAN+rVV10's energy from the gas was off by 0.38 eV on average (70% of their mean size), and too low in 16. Against seven measured activation energies of eliminations from silanes, halodisilanes and germanes in the gas, r²SCAN+rVV10 with zero-point terms was off by 0.18 eV on average (8%), and missed our mark on the changes between like reactions (0.28 eV off, or about 100% of their mean size). On those molecules ωB97M-V (7%) and CCSD(T) (5%) met our marks. The highest step of one atom's removal didn't predict the measured activation energies of eight whole etches of Si and SiO₂, and missed our mark. Three of those, all by halogens or their atoms, had a stage for which no path to a stable product was found, and the other five were off by 0.8 eV on average (about 80%). These checks, and any counts of repeated searches, are from calculations in our DFT code, another code. The quickest 26 of 28 steps that were searched afresh in both codes had the same sort of outcome, though in one a search found only a part of the path. Their r²SCAN+rVV10 barriers and other energies differed by a mean 0.018 eV (under 2%), and by at most 0.05 eV but for two reaction energies (0.13 and 0.28 eV), whose searches probably found different products. The other 2 weren't compared. RPBE has no dispersion term, so can put a state that dispersion binds, as it does a large adsorbed molecule, far too high. The methods' agreement is therefore also counted without it. A value “on a cluster” is a hybrid's on the slab, corrected to the named method on a cluster that is cut from it, and so isn't independent of that hybrid's."], "members": [{"member": "F₂", "note": "No saddle was found. Its own record lists a doubt. A search for the etchant's first reaction there has a record of its own. Its path was found by leading the etchant in along one line, and a free one may react elsewhere first. Its molecule's second half binds only later, and may well land elsewhere.", "r²SCAN+rVV10": 0.0}, {"member": "HCl", "r²SCAN+rVV10": 1.91, "HSE06-D3(BJ)": 2.09, "rev-vdW-DF2": 1.79, "RPBE": 2.12, "ωB97M-V on a cluster": 2.32}, {"member": "HF", "r²SCAN+rVV10": 1.99, "HSE06-D3(BJ)": 2.22, "rev-vdW-DF2": 1.93, "RPBE": 2.19, "ωB97M-V on a cluster": 2.27}, {"member": "H₂O", "r²SCAN+rVV10": 1.9, "HSE06-D3(BJ)": 2.07, "rev-vdW-DF2": 1.88, "RPBE": 2.28, "ωB97M-V on a cluster": 2.12}], "agreement": {"margin": 0.03, "all methods but RPBE and ωB97M-V on a cluster": {"on_each_member's_sign": {"agree": 3, "disagree": 0}, "on_each_pair's_order": {"agree": 2, "disagree": 0, "too_close_to_tell": 1}}, "all methods": {"on_each_member's_sign": {"agree": 3, "disagree": 0}, "on_each_pair's_order": {"agree": 0, "disagree": 3}}, "HSE06-D3(BJ) against r²SCAN+rVV10": {"on_each_member's_sign": {"agree": 3, "disagree": 0}, "on_each_pair's_order": {"agree": 2, "disagree": 0, "too_close_to_tell": 1}, "mean_difference": 0.193, "mean_absolute_difference_as_percent_of_the_mean_size": 10.0, "mean_absolute_difference_in_changes_between_members_as_percent_of_their_mean_size": 66.7}, "rev-vdW-DF2 against r²SCAN+rVV10": {"on_each_member's_sign": {"agree": 3, "disagree": 0}, "on_each_pair's_order": {"agree": 2, "disagree": 0, "too_close_to_tell": 1}, "mean_difference": -0.0667, "mean_absolute_difference_as_percent_of_the_mean_size": 3.4, "mean_absolute_difference_in_changes_between_members_as_percent_of_their_mean_size": 111.1}, "RPBE against r²SCAN+rVV10": {"on_each_member's_sign": {"agree": 3, "disagree": 0}, "on_each_pair's_order": {"agree": 1, "disagree": 1, "too_close_to_tell": 1}, "mean_difference": 0.263, "mean_absolute_difference_as_percent_of_the_mean_size": 13.6, "mean_absolute_difference_in_changes_between_members_as_percent_of_their_mean_size": 200.0}, "ωB97M-V on a cluster against r²SCAN+rVV10": {"on_each_member's_sign": {"agree": 3, "disagree": 0}, "on_each_pair's_order": {"agree": 1, "disagree": 1, "too_close_to_tell": 1}, "mean_difference": 0.303, "mean_absolute_difference_as_percent_of_the_mean_size": 15.7, "mean_absolute_difference_in_changes_between_members_as_percent_of_their_mean_size": 211.1}}}, {"quantity": "the saddle's energy from the gas, in eV", "methods_and_checks": ["Plane-wave PAW DFT on slabs in VASP 6.6.1, with no zero-point terms. A learned potential proposed the structures, r²SCAN+rVV10 converged them, and any other method is a single point on those. Where 17 saddles from the same search were set against experiments, mostly for small molecules on silicon and metals, r²SCAN+rVV10's energy from the gas was off by 0.38 eV on average (70% of their mean size), and too low in 16. Against seven measured activation energies of eliminations from silanes, halodisilanes and germanes in the gas, r²SCAN+rVV10 with zero-point terms was off by 0.18 eV on average (8%), and missed our mark on the changes between like reactions (0.28 eV off, or about 100% of their mean size). On those molecules ωB97M-V (7%) and CCSD(T) (5%) met our marks. The highest step of one atom's removal didn't predict the measured activation energies of eight whole etches of Si and SiO₂, and missed our mark. Three of those, all by halogens or their atoms, had a stage for which no path to a stable product was found, and the other five were off by 0.8 eV on average (about 80%). These checks, and any counts of repeated searches, are from calculations in our DFT code, another code. The quickest 26 of 28 steps that were searched afresh in both codes had the same sort of outcome, though in one a search found only a part of the path. Their r²SCAN+rVV10 barriers and other energies differed by a mean 0.018 eV (under 2%), and by at most 0.05 eV but for two reaction energies (0.13 and 0.28 eV), whose searches probably found different products. The other 2 weren't compared. RPBE has no dispersion term, so can put a state that dispersion binds, as it does a large adsorbed molecule, far too high. The methods' agreement is therefore also counted without it. A value “on a cluster” is a hybrid's on the slab, corrected to the named method on a cluster that is cut from it, and so isn't independent of that hybrid's."], "members": [{"member": "F₂", "note": "A path with no barrier was found. A search for the etchant's first reaction there has a record of its own. Its path was found by leading the etchant in along one line, and a free one may react elsewhere first. Its molecule's second half binds only later, and may well land elsewhere."}, {"member": "HCl", "r²SCAN+rVV10": 1.57, "HSE06-D3(BJ)": 1.75, "rev-vdW-DF2": 1.47, "RPBE": 2.03, "ωB97M-V on a cluster": 2.01}, {"member": "HF", "r²SCAN+rVV10": 1.54, "HSE06-D3(BJ)": 1.81, "rev-vdW-DF2": 1.51, "RPBE": 1.97, "ωB97M-V on a cluster": 1.86}, {"member": "H₂O", "r²SCAN+rVV10": 1.58, "HSE06-D3(BJ)": 1.79, "rev-vdW-DF2": 1.6, "RPBE": 2.22, "ωB97M-V on a cluster": 1.83}], "agreement": {"margin": 0.03, "all methods but RPBE and ωB97M-V on a cluster": {"on_each_member's_sign": {"agree": 3, "disagree": 0}, "on_each_pair's_order": {"agree": 0, "disagree": 0, "too_close_to_tell": 3}}, "all methods": {"on_each_member's_sign": {"agree": 3, "disagree": 0}, "on_each_pair's_order": {"agree": 0, "disagree": 2, "too_close_to_tell": 1}}, "HSE06-D3(BJ) against r²SCAN+rVV10": {"on_each_member's_sign": {"agree": 3, "disagree": 0}, "on_each_pair's_order": {"agree": 0, "disagree": 0, "too_close_to_tell": 3}, "mean_difference": 0.22, "mean_absolute_difference_as_percent_of_the_mean_size": 14.1, "mean_absolute_difference_in_changes_between_members_as_percent_of_their_mean_size": null}, "rev-vdW-DF2 against r²SCAN+rVV10": {"on_each_member's_sign": {"agree": 3, "disagree": 0}, "on_each_pair's_order": {"agree": 1, "disagree": 0, "too_close_to_tell": 2}, "mean_difference": -0.0367, "mean_absolute_difference_as_percent_of_the_mean_size": 3.2, "mean_absolute_difference_in_changes_between_members_as_percent_of_their_mean_size": null}, "RPBE against r²SCAN+rVV10": {"on_each_member's_sign": {"agree": 3, "disagree": 0}, "on_each_pair's_order": {"agree": 1, "disagree": 0, "too_close_to_tell": 2}, "mean_difference": 0.51, "mean_absolute_difference_as_percent_of_the_mean_size": 32.6, "mean_absolute_difference_in_changes_between_members_as_percent_of_their_mean_size": null}, "ωB97M-V on a cluster against r²SCAN+rVV10": {"on_each_member's_sign": {"agree": 3, "disagree": 0}, "on_each_pair's_order": {"agree": 0, "disagree": 0, "too_close_to_tell": 3}, "mean_difference": 0.337, "mean_absolute_difference_as_percent_of_the_mean_size": 21.5, "mean_absolute_difference_in_changes_between_members_as_percent_of_their_mean_size": null}}}, {"quantity": "the reaction energy, in eV", "methods_and_checks": ["Plane-wave PAW DFT on slabs in VASP 6.6.1, with no zero-point terms. A learned potential proposed the structures, r²SCAN+rVV10 converged them, and any other method is a single point on those. Where 17 saddles from the same search were set against experiments, mostly for small molecules on silicon and metals, r²SCAN+rVV10's energy from the gas was off by 0.38 eV on average (70% of their mean size), and too low in 16. Against seven measured activation energies of eliminations from silanes, halodisilanes and germanes in the gas, r²SCAN+rVV10 with zero-point terms was off by 0.18 eV on average (8%), and missed our mark on the changes between like reactions (0.28 eV off, or about 100% of their mean size). On those molecules ωB97M-V (7%) and CCSD(T) (5%) met our marks. The highest step of one atom's removal didn't predict the measured activation energies of eight whole etches of Si and SiO₂, and missed our mark. Three of those, all by halogens or their atoms, had a stage for which no path to a stable product was found, and the other five were off by 0.8 eV on average (about 80%). These checks, and any counts of repeated searches, are from calculations in our DFT code, another code. The quickest 26 of 28 steps that were searched afresh in both codes had the same sort of outcome, though in one a search found only a part of the path. Their r²SCAN+rVV10 barriers and other energies differed by a mean 0.018 eV (under 2%), and by at most 0.05 eV but for two reaction energies (0.13 and 0.28 eV), whose searches probably found different products. The other 2 weren't compared. RPBE has no dispersion term, so can put a state that dispersion binds, as it does a large adsorbed molecule, far too high. The methods' agreement is therefore also counted without it. A value “on a cluster” is a hybrid's on the slab, corrected to the named method on a cluster that is cut from it, and so isn't independent of that hybrid's."], "members": [{"member": "F₂", "note": "Its own record lists a doubt. A search for the etchant's first reaction there has a record of its own.", "r²SCAN+rVV10": -5.72, "HSE06-D3(BJ)": -5.45, "rev-vdW-DF2": -5.38, "RPBE": -4.7, "ωB97M-V on a cluster": -5.73}, {"member": "HCl", "r²SCAN+rVV10": 0.28, "HSE06-D3(BJ)": 0.35, "rev-vdW-DF2": 0.36, "RPBE": 1.02, "ωB97M-V on a cluster": 0.33}, {"member": "HF", "r²SCAN+rVV10": 0.36, "HSE06-D3(BJ)": 0.56, "rev-vdW-DF2": 0.47, "RPBE": 0.96, "ωB97M-V on a cluster": 0.4}, {"member": "H₂O", "r²SCAN+rVV10": 0.67, "HSE06-D3(BJ)": 0.84, "rev-vdW-DF2": 0.79, "RPBE": 1.36, "ωB97M-V on a cluster": 0.76}], "agreement": {"margin": 0.03, "all methods but RPBE and ωB97M-V on a cluster": {"on_each_member's_sign": {"agree": 4, "disagree": 0}, "on_each_pair's_order": {"agree": 6, "disagree": 0}}, "all methods": {"on_each_member's_sign": {"agree": 4, "disagree": 0}, "on_each_pair's_order": {"agree": 5, "disagree": 1}}, "HSE06-D3(BJ) against r²SCAN+rVV10": {"on_each_member's_sign": {"agree": 4, "disagree": 0}, "on_each_pair's_order": {"agree": 6, "disagree": 0}, "mean_difference": 0.177, "mean_absolute_difference_as_percent_of_the_mean_size": 10.1, "mean_absolute_difference_in_changes_between_members_as_percent_of_their_mean_size": 3.3}, "rev-vdW-DF2 against r²SCAN+rVV10": {"on_each_member's_sign": {"agree": 4, "disagree": 0}, "on_each_pair's_order": {"agree": 6, "disagree": 0}, "mean_difference": 0.162, "mean_absolute_difference_as_percent_of_the_mean_size": 9.2, "mean_absolute_difference_in_changes_between_members_as_percent_of_their_mean_size": 4.1}, "RPBE against r²SCAN+rVV10": {"on_each_member's_sign": {"agree": 4, "disagree": 0}, "on_each_pair's_order": {"agree": 5, "disagree": 1}, "mean_difference": 0.762, "mean_absolute_difference_as_percent_of_the_mean_size": 43.4, "mean_absolute_difference_in_changes_between_members_as_percent_of_their_mean_size": 6.8}, "ωB97M-V on a cluster against r²SCAN+rVV10": {"on_each_member's_sign": {"agree": 4, "disagree": 0}, "on_each_pair's_order": {"agree": 6, "disagree": 0}, "mean_difference": 0.0425, "mean_absolute_difference_as_percent_of_the_mean_size": 2.7, "mean_absolute_difference_in_changes_between_members_as_percent_of_their_mean_size": 1.6}}}, {"quantity": "the adsorption energy, in eV", "methods_and_checks": ["Plane-wave PAW DFT on slabs in VASP 6.6.1, with no zero-point terms. A learned potential proposed the structures, r²SCAN+rVV10 converged them, and any other method is a single point on those. Where 17 saddles from the same search were set against experiments, mostly for small molecules on silicon and metals, r²SCAN+rVV10's energy from the gas was off by 0.38 eV on average (70% of their mean size), and too low in 16. Against seven measured activation energies of eliminations from silanes, halodisilanes and germanes in the gas, r²SCAN+rVV10 with zero-point terms was off by 0.18 eV on average (8%), and missed our mark on the changes between like reactions (0.28 eV off, or about 100% of their mean size). On those molecules ωB97M-V (7%) and CCSD(T) (5%) met our marks. The highest step of one atom's removal didn't predict the measured activation energies of eight whole etches of Si and SiO₂, and missed our mark. Three of those, all by halogens or their atoms, had a stage for which no path to a stable product was found, and the other five were off by 0.8 eV on average (about 80%). These checks, and any counts of repeated searches, are from calculations in our DFT code, another code. The quickest 26 of 28 steps that were searched afresh in both codes had the same sort of outcome, though in one a search found only a part of the path. Their r²SCAN+rVV10 barriers and other energies differed by a mean 0.018 eV (under 2%), and by at most 0.05 eV but for two reaction energies (0.13 and 0.28 eV), whose searches probably found different products. The other 2 weren't compared. RPBE has no dispersion term, so can put a state that dispersion binds, as it does a large adsorbed molecule, far too high. The methods' agreement is therefore also counted without it. A value “on a cluster” is a hybrid's on the slab, corrected to the named method on a cluster that is cut from it, and so isn't independent of that hybrid's."], "members": [{"member": "HCl", "r²SCAN+rVV10": -0.34, "HSE06-D3(BJ)": -0.34, "rev-vdW-DF2": -0.32, "RPBE": -0.09, "ωB97M-V on a cluster": -0.31}, {"member": "HF", "r²SCAN+rVV10": -0.45, "HSE06-D3(BJ)": -0.41, "rev-vdW-DF2": -0.42, "RPBE": -0.22, "ωB97M-V on a cluster": -0.41}, {"member": "H₂O", "r²SCAN+rVV10": -0.32, "HSE06-D3(BJ)": -0.28, "rev-vdW-DF2": -0.29, "RPBE": -0.06, "ωB97M-V on a cluster": -0.29}], "agreement": {"margin": 0.03, "all methods but RPBE and ωB97M-V on a cluster": {"on_each_member's_sign": {"agree": 3, "disagree": 0}, "on_each_pair's_order": {"agree": 2, "disagree": 0, "too_close_to_tell": 1}}, "all methods": {"on_each_member's_sign": {"agree": 3, "disagree": 0}, "on_each_pair's_order": {"agree": 2, "disagree": 0, "too_close_to_tell": 1}}, "HSE06-D3(BJ) against r²SCAN+rVV10": {"on_each_member's_sign": {"agree": 3, "disagree": 0}, "on_each_pair's_order": {"agree": 2, "disagree": 0, "too_close_to_tell": 1}, "mean_difference": 0.0267, "mean_absolute_difference_as_percent_of_the_mean_size": 7.2, "mean_absolute_difference_in_changes_between_members_as_percent_of_their_mean_size": 30.8}, "rev-vdW-DF2 against r²SCAN+rVV10": {"on_each_member's_sign": {"agree": 3, "disagree": 0}, "on_each_pair's_order": {"agree": 2, "disagree": 0, "too_close_to_tell": 1}, "mean_difference": 0.0267, "mean_absolute_difference_as_percent_of_the_mean_size": 7.2, "mean_absolute_difference_in_changes_between_members_as_percent_of_their_mean_size": 7.7}, "RPBE against r²SCAN+rVV10": {"on_each_member's_sign": {"agree": 3, "disagree": 0}, "on_each_pair's_order": {"agree": 2, "disagree": 0, "too_close_to_tell": 1}, "mean_difference": 0.247, "mean_absolute_difference_as_percent_of_the_mean_size": 66.7, "mean_absolute_difference_in_changes_between_members_as_percent_of_their_mean_size": 23.1}, "ωB97M-V on a cluster against r²SCAN+rVV10": {"on_each_member's_sign": {"agree": 3, "disagree": 0}, "on_each_pair's_order": {"agree": 2, "disagree": 0, "too_close_to_tell": 1}, "mean_difference": 0.0333, "mean_absolute_difference_as_percent_of_the_mean_size": 9.0, "mean_absolute_difference_in_changes_between_members_as_percent_of_their_mean_size": 7.7}}}]}